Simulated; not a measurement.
{"reaction": "[TeO₂F(OH)₃]²⁻ + 2 H⁺ + 2 e⁻ ⇌ [TeO₂F(OH)]²⁻ + 2 H₂O", "what": "Reduction of Te(VI) with 1 × fluoride, at a net charge of −2, to Te(IV), with a proton for each electron", "ligand": {"name": "fluoride", "as_a_neutral_molecule": "HF", "SMILES_without_its_movable_protons,_and_with_its_donors_numbered": "[F-:1]"}, "about": "An equilibrium in water at 25 °C and infinite dilution, of the sort that decides what wet etches, cleans and polishes dissolve and keep in solution. A complex here has one central atom, and is given in its lowest form found, with whatever number of bound waters that has. Ions and ligands are crossed to fill series, so many of these species would really precipitate, polymerise or react further, or form too slowly to be seen, and none of that is considered.", "series": ["Reduction of M(VI) with 1 × fluoride, at a net charge of −2, to M(IV), with a proton for each electron", "Reduction of Te(VI) with 1 × L, at a net charge of −2, to Te(IV), with a proton for each electron", "Reduction of Te(VI) with n × fluoride, at a net charge of −2, to Te(IV), with a proton for each electron", "Reduction of Te(VI) with 1 × fluoride, at a net charge of q, to Te(IV), with a proton for each electron"], "method": {"solvent": "There are two models of the water, both inside a continuum. The fuller one gives each solute 12 explicit outer waters, beyond any that are bound to its centre. The other has no outer waters. The continuum has no hydrogen bonds, and hydrates small or highly charged ions too weakly, so without outer waters a reaction that neutralises charge is often too favourable by many powers of ten.", "structures": "The learned potential OrbMol-v2, with a cheap continuum and corrections from DFT, searched the number of bound waters, the donors, the protons' places, the shape and the conformation. The lowest forms were then relaxed in B3LYP-D4 by PySCF, in C-PCM water with SMD's radii, with def2-SVP on H to F, def2-TZVP on heavier atoms (less the main groups' f functions), and diffuse functions on N, chalcogens and halogens. They were ranked by their free energy in ωB97M-V, the main method, less 8 kJ/mol for each bound water, which is our estimate of its gain from outer waters. The lowest was given outer waters, as were any close second and any likely form with one or two more bound waters, which may last only among outer ones. The lowest of those was then taken, by that method and the potential's vibrations, or by DFT's own where those were in doubt. It's used in every method. The model with no outer waters uses the form from which that cluster was begun, which needn't be its own lowest. Except under its clusters, a species is described below as it is with no outer waters.", "outer_waters": "The learned potential searched about 250 arrangements of the outer waters on that form, and B3LYP-D4 relaxed the whole of the likeliest cluster in which the solute keeps its protons and ligands. Its vibrations are from one-sided differences of DFT's forces, less the potential's estimate of their anharmonic error. A solute X has the chemical potential of X(H₂O)₁₂, less that of (H₂O)₁₂ at a twelfth of the liquid's concentration. One minimum so stands for the liquid's many arrangements. Bound waters may come off as it relaxes, which leaves more than 12 outer ones, and those further ones are subtracted at water's own chemical potential. The solute's conformation isn't searched again among the waters, so it may keep an inner hydrogen bond that they would really open. A free ligand, or an ion with only water's ligands, usually has the mean of two or three independent searches. Any CCSD(T) value with outer waters is ωB97M-V's, plus what CCSD(T) changes in the reaction without them, in which each proton is for this counted as H₃O⁺ less H₂O. There is none if a species has another form among the waters.", "free_energies": "All methods share the terms for nuclear motion: a rigid rotor with B3LYP-D4's unscaled harmonic vibrations, from differences of its forces, with Grimme's free-rotor entropy for modes under about 100 cm⁻¹. Small imaginary wavenumbers, which waters' nearly free turns often give, count as real. The terms include the spin's multiplicity and the symmetry number, which for a complex and its clusters is that of its donors on the nearest ideal polyhedron, halved if it's chiral and its ligand isn't. A linear complex has the whole molecule's, if that is larger. Other forms, conformers and orbital degeneracy aren't counted. Solutes are at 1 mol/L, and water is the pure liquid.", "energies": "Final energies are single points by PySCF, in the def2-TZVPD basis with density fitting, in SMD's continuum of water at 25 °C, with SMD18's radii for Br and I and at least 2 Å for each metal. Elements past Kr have def2's scalar-relativistic core potentials, and there is no other relativity, no spin–orbit coupling and no counterpoise correction. The second continuum is C-PCM, with 1.2 times the van der Waals radii (1.32 Å for H, and at least 2.4 Å for metals) and no surface tensions. The values in a vacuum are on the same structures. There most ions with two or more negative charges don't bind their last electrons, which only the basis holds in. CCSD(T) is a composite estimate of its basis limit in a vacuum, with ωB97M-V's solvation energy added: Hartree–Fock in quadruple zeta, MP2's correlation extrapolated from triple and quadruple zeta (both by PySCF), and Psi4's DLPNO-CCSD(T) less its local MP2 in triple zeta, with its normal cut-offs, but for a tight one on pairs and looser ones on triples. The bases are jun-cc-pV(n+d)Z for H, B to F and Al to Cl, cc-pwCVnZ for the d block, and aug-cc-pwCVnZ less its highest diffuse shell for the heavier p block, with core potentials from Cu on. The d block's outer cores and the heavier p block's d shells are correlated, and other cores are frozen. On 14 small reactions of ours, the local approximation was 0.014 eV (0.6% of their mean size) from canonical CCSD(T) on average, and at most 0.04 eV (3%), and bound every complex a little too weakly.", "water": "With outer waters, a water molecule's chemical potential is the step from (H₂O)₁₂ to (H₂O)₁₃, by the means of about 16 searches of each. Without them, it's that of one molecule in the continuum, at 55.34 mol/L.", "electrons": "The electron is at the standard hydrogen electrode, with H₂ gas at 1 bar calculated in the same method.", "properties": "Charges, spins and Wiberg's bond orders are of ωB97M-V's orbitals in SMD, in intrinsic atomic orbitals that are built on the free atoms' Hartree–Fock orbitals. The frontier levels are that calculation's too, where the lowest empty one is often a diffuse state, and the dipole is about the centre of mass.", "tests": "Of 464 species that were searched again with twice the starts, 13 came out over 14 kJ/mol lower with outer waters, which is 2.5 powers of ten in a constant, and 13 as much higher. The largest fall was 25 kJ/mol. Of 925 searches of outer waters on ions that had several, 1 ended over 25 kJ/mol above their middle one, or the lower of two. Such a stray is left out, but wouldn't be noticed in a complex with a ligand, which nearly always has only one. In 189 reactions with no outer waters, ωB97M-V/def2-QZVPPD was 2.9 kJ/mol from the main method on average (4.2% of their free energies' mean size). In 189 reactions with no outer waters, ωB97M-V by Psi4 was 0.9 kJ/mol from the main method on average (1.3% of their free energies' mean size).", "runs": "The runs below include those on rival forms, whose warnings needn't apply to the forms that are used."}, "results": [{"model": "with 12 outer waters", "equation": "[TeO₂F(OH)₃]²⁻ + 2 H⁺ + 2 e⁻ ⇌ [TeO₂F(OH)]²⁻ + 2 H₂O", "known_error": "Against 76 potentials that were measured, or follow from measured constants, ωB97M-V's values with 12 outer waters were 0.20 V off on average (34% of their mean size), with a mean error of +0.12. The other methods' average misses were: PBE0-D3(BJ) 0.19, r²SCAN-D4 0.31, CCSD(T) 0.08 (on 12). Between like-charged cases that differ only in the ion or the ligand, the 104 changes were off by 35% of their measured mean size, and 96% of the 83 of 0.2 V or more had the right sign. Within one oxidation state, the 46 changes were off by 14% of their measured mean size, and 100% of the 35 of 0.2 V or more had the right sign. The check of ωB97M-V, whose marks were 0.3 V, 50% and 85%, was passed. For the 2 with this case's charges, the mean error was −0.12. Too few have this ion or this ligand to give an error for those.", "scatter": "Independent searches of one solute's outer waters scatter by about 6 kJ/mol, which here is a standard deviation of about 0.04 in the value.", "standard potential against the hydrogen electrode, in V": {"ωB97M-V": 1.02, "PBE0-D3(BJ)": 1.06, "r²SCAN-D4": 0.91, "CCSD(T)": 1.03}, "agreement": "The 4 methods agree in sign, and span 0.15, or 15% of ωB97M-V's value. They share the structures and the model of the water, whose errors aren't in that spread."}, {"model": "with no outer waters", "equation": "[TeO₂F(OH)₃]²⁻ + 2 H⁺ + 2 e⁻ ⇌ [TeO₂F(OH)]²⁻ + 2 H₂O", "known_error": "Against 76 potentials that were measured, or follow from measured constants, ωB97M-V's values with no outer waters were 0.47 V off on average (83% of their mean size), with a mean error of +0.43. The other methods' average misses were: PBE0-D3(BJ) 0.36, r²SCAN-D4 0.27, LC-ωPBE-D3(BJ) 0.44, CCSD(T) 0.29 (on 12). Between like-charged cases that differ only in the ion or the ligand, the 104 changes were off by 29% of their measured mean size, and 99% of the 83 of 0.2 V or more had the right sign. Within one oxidation state, the 46 changes were off by 18% of their measured mean size, and 100% of the 35 of 0.2 V or more had the right sign. The check of ωB97M-V, whose marks were 0.3 V, 50% and 85%, was missed. For the 2 with this case's charges, the mean error was −0.19. Too few have this ion or this ligand to give an error for those.", "standard potential against the hydrogen electrode, in V": {"ωB97M-V": 0.99, "PBE0-D3(BJ)": 1.0, "r²SCAN-D4": 0.84, "LC-ωPBE-D3(BJ)": 0.96, "CCSD(T)": 1.0}, "agreement": "The 5 methods agree in sign, and span 0.16, or 16% of ωB97M-V's value. They share the structures and the model of the water, whose errors aren't in that spread.", "in_another_continuum": {"ωB97M-V in C-PCM": 0.93}}], "change_per_unit_of_pH_V": -0.059, "free_energy's_parts_kJ_per_mol, with H₂ as the reductant": {"ωB97M-V energy in a vacuum": -95.6, "ωB97M-V SMD solvation": -81.0, "B3LYP-D4 nuclear motion, with spin and symmetry": -14.2, "total with no outer waters": -190.8, "ωB97M-V change to the model with outer waters": -5.2, "total with 12 outer waters": -196.0}, "species": [{"species": "[TeO₂F(OH)₃]²⁻", "spin": "singlet", "coordination_number": 6, "shape": "octahedral", "opposite_each_other": ["F and OH", "O and O", "OH and OH"], "bonds_to_the_centre": [{"donor": "F", "B3LYP-D4_lengths_Å": [2.052], "ωB97M-V_bond_orders": [0.35]}, {"donor": "O", "B3LYP-D4_lengths_Å": [1.864, 1.877], "ωB97M-V_bond_orders": [0.89, 0.87]}, {"donor": "OH", "B3LYP-D4_lengths_Å": [2.025, 2.035, 2.035], "ωB97M-V_bond_orders": [0.52, 0.51, 0.51]}], "ωB97M-V_charges_e": {"Te": 2.78, "F": -0.7, "O, on average": -1.19, "OH, on average": -0.57}, "most_positive_proton": {"on": "O", "ωB97M-V_charge_e": 0.393, "B3LYP-D4_bond_length_Å": 0.972}, "ωB97M-V_levels_eV": {"highest filled": -9.904, "lowest empty": 0.323}, "ωB97M-V_dipole_D": 6.13, "ωB97M-V_SMD_solvation_energy_kJ_per_mol": -938.6, "CCSD_T1_diagnostic": 0.0173, "B3LYP-D4_zero_point_energy_kJ_per_mol": 122.1, "symmetry_number": 2, "searched": {"relaxations by the learned potential": 264, "constitutions ranked by DFT": 6, "forms that DFT began to relax": 6}, "other_forms": [{"form": "[TeO₃F(OH)]²⁻", "spin": "singlet", "shape": "trigonal bipyramidal", "donors": {"F": 1, "OH": 1, "O": 3}, "free_energy_above_it_with_no_outer_waters_kJ_per_mol": {"ωB97M-V": 1.4, "PBE0-D3(BJ)": -1.6, "r²SCAN-D4": 7.3, "LC-ωPBE-D3(BJ)": 0.3}}], "B3LYP-D4_harmonic_wavenumbers_cm⁻¹": "169 171 197 243 260 262 277 286 289 295 320 325 399 473 481 492 676 724 927 933 956 3752 3753 3754", "B3LYP-D4_atoms_Å": "Te 0.000 0.000 0.000; F -1.351 -1.091 1.094; O 0.426 0.947 1.564; O 1.323 1.054 -1.113; O 1.384 -1.426 0.437; O -0.481 -0.987 -1.506; O -1.510 1.297 -0.424; H 1.749 1.704 -0.528; H 1.808 -1.168 1.273; H -1.516 1.970 0.279", "its_clusters_with_outer_waters": [{"hydrogen_bonds_given_to_the_outer_waters": 3, "hydrogen_bonds_taken_from_them": 9, "ωB97M-V_charge_on_them_e": -0.58, "B3LYP-D4_bonds_to_the_centre_Å": {"F": [2.019], "O": [1.882, 1.898], "OH": [1.988, 2.008, 2.015]}, "ωB97M-V_chemical_potential_less_that_with_no_outer_waters_kJ_per_mol": -36.5}], "the_first_cluster's_B3LYP-D4_atoms_Å": "Te 0.000 0.000 0.000; F -1.528 -0.650 1.148; O 0.595 0.973 1.517; O 1.533 0.612 -1.109; O 1.051 -1.625 0.532; O -0.753 -1.022 -1.389; O -1.156 1.539 -0.595; H 1.705 1.586 -1.029; H 1.646 -1.393 1.281; H -0.867 2.351 -0.121; O -0.813 1.048 3.808; H -0.304 1.689 4.325; H -0.331 0.992 2.938; O -0.139 -0.593 -3.958; H 0.839 -0.632 -3.943; H -0.366 -0.768 -3.005; O 1.404 3.273 -3.791; H 0.520 2.846 -3.658; H 1.952 2.580 -4.229; O 2.610 -0.736 -3.159; H 2.245 -0.191 -2.417; H 2.591 -1.644 -2.780; O -0.986 1.985 -3.346; H -1.048 1.860 -2.370; H -0.699 1.099 -3.672; O 2.232 -3.030 -1.598; H 1.963 -2.494 -0.817; H 1.367 -3.391 -1.892; O -3.283 -0.553 -2.181; H -3.241 0.301 -2.635; H -2.356 -0.693 -1.846; O -0.484 -3.610 -1.963; H -0.600 -2.658 -1.687; H -0.843 -3.651 -2.861; O 2.565 -0.418 2.643; H 1.854 0.203 2.320; H 2.262 -0.717 3.513; O 2.976 1.293 -5.000; H 2.590 1.044 -5.853; H 2.896 0.486 -4.442; O 2.095 3.287 -1.199; H 3.034 3.497 -1.092; H 1.904 3.358 -2.176; O 0.248 3.580 0.893; H 0.444 2.679 1.260; H 0.896 3.659 0.161"}, {"species": "[TeO₂F(OH)]²⁻", "spin": "singlet", "coordination_number": 4, "shape": "seesaw", "opposite_each_other": ["F and OH"], "bonds_to_the_centre": [{"donor": "F", "B3LYP-D4_lengths_Å": [2.235], "ωB97M-V_bond_orders": [0.26]}, {"donor": "O", "B3LYP-D4_lengths_Å": [1.883, 1.883], "ωB97M-V_bond_orders": [0.98, 0.98]}, {"donor": "OH", "B3LYP-D4_lengths_Å": [2.134], "ωB97M-V_bond_orders": [0.48]}], "ωB97M-V_charges_e": {"Te": 1.95, "F": -0.81, "OH": -0.66, "O, on average": -1.24}, "most_positive_proton": {"on": "O", "ωB97M-V_charge_e": 0.367, "B3LYP-D4_bond_length_Å": 0.972}, "ωB97M-V_levels_eV": {"highest filled": -8.892, "lowest empty": 0.974}, "ωB97M-V_dipole_D": 7.29, "ωB97M-V_SMD_solvation_energy_kJ_per_mol": -958.0, "CCSD_T1_diagnostic": 0.0213, "B3LYP-D4_zero_point_energy_kJ_per_mol": 46.7, "symmetry_number": 1, "searched": {"relaxations by the learned potential": 132, "constitutions ranked by DFT": 6, "forms that DFT began to relax": 6}, "B3LYP-D4_harmonic_wavenumbers_cm⁻¹": "127 139 184 252 259 270 278 376 670 710 794 3753", "B3LYP-D4_atoms_Å": "Te 0.000 0.000 0.000; F 0.875 -2.055 0.068; O -0.793 1.981 0.025; O 0.724 0.214 -1.725; O -1.678 -0.769 -0.374; H -1.290 2.140 -0.795", "its_clusters_with_outer_waters": [{"hydrogen_bonds_given_to_the_outer_waters": 1, "hydrogen_bonds_taken_from_them": 9, "ωB97M-V_charge_on_them_e": -0.72, "B3LYP-D4_bonds_to_the_centre_Å": {"F": [2.43], "O": [1.882, 1.895], "OH": [2.041]}, "ωB97M-V_chemical_potential_less_that_with_no_outer_waters_kJ_per_mol": -59.8}], "the_first_cluster's_B3LYP-D4_atoms_Å": "Te 0.000 0.000 0.000; F 1.394 -1.984 -0.160; O -1.199 1.647 0.127; O 1.506 0.985 -0.550; O -0.729 -0.580 -1.650; H -1.178 2.161 -0.721; O -2.055 -2.889 -1.289; H -1.570 -2.039 -1.478; H -1.344 -3.490 -0.972; O 2.882 -1.894 -2.421; H 2.291 -2.034 -1.645; H 3.426 -1.130 -2.120; O -1.189 2.957 -2.361; H -1.764 2.238 -2.711; H -0.285 2.706 -2.660; O 4.110 2.314 -3.244; H 4.375 1.954 -4.104; H 3.120 2.264 -3.241; O -3.184 -1.944 1.035; H -3.990 -2.451 1.208; H -2.818 -2.327 0.198; O 0.140 -4.287 -0.250; H 0.661 -3.443 -0.207; H 0.608 -4.839 -0.895; O 4.016 0.353 -1.210; H 4.211 1.022 -1.903; H 3.084 0.566 -0.925; O -0.350 3.270 2.157; H -1.154 3.625 2.564; H -0.675 2.693 1.421; O 0.835 -0.572 -3.831; H 1.624 -1.046 -3.483; H 0.223 -0.585 -3.044; O -2.648 0.683 -2.972; H -1.947 0.189 -2.456; H -2.574 0.351 -3.879; O 1.391 2.027 -2.979; H 1.213 1.191 -3.471; H 1.432 1.691 -2.034; O 3.786 -1.557 1.006; H 4.153 -0.914 0.375; H 2.894 -1.748 0.635"}], "run_times": ["a search by a learned potential (OrbMol-v2, with a cheap continuum), with single points by B3LYP-D4 in C-PCM water in PySCF, 2 runs (3 to 13 atoms): 18 to 98 s each on 8 vCPUs (AMD EPYC, Intel Xeon).", "relaxation of the likeliest forms by B3LYP-D4 in C-PCM water, in PySCF, 2 runs (3 to 10 atoms): 17 to 140 s each on 4 vCPUs (AMD EPYC).", "a search by a learned potential (OrbMol-v2, with a cheap continuum), with single points and forces by B3LYP-D4 in C-PCM water in PySCF, 2 runs (12 to 13 atoms): 105 to 142 s each on 8 vCPUs (AMD EPYC).", "vibrations by B3LYP-D4 in C-PCM water, in PySCF, 5 runs (2 to 10 atoms): 5 to 299 s each on 4 vCPUs (AMD EPYC).", "def2-TZVPD single points in PySCF, in four functionals in SMD water, and in ωB97M-V also in C-PCM and a vacuum, 6 runs (2 to 10 atoms): 5 to 216 s each on 4 vCPUs (AMD EPYC).", "a search of outer waters by a learned potential (OrbMol-v2, with a cheap continuum), 2 runs (42 to 46 atoms): 441 to 608 s each on 32 vCPUs (AMD EPYC, Intel Xeon).", "relaxation with outer waters by B3LYP-D4 in C-PCM water, in PySCF, 2 runs (42 to 46 atoms): 606 to 690 s each on 16 vCPUs (AMD EPYC).", "vibrations with outer waters by B3LYP-D4 in C-PCM water, in PySCF, 3 runs (42 to 46 atoms): 1,147 to 1,798 s each on 32 vCPUs (AMD EPYC, Intel Xeon).", "def2-TZVPD single points in PySCF, in three functionals in SMD water, 2 runs (42 to 46 atoms): 765 to 926 s each on 16 vCPUs (AMD EPYC, Intel Xeon).", "relaxation of the likeliest forms by B3LYP-D4 in C-PCM water, in PySCF (12 atoms): 128 s on 8 vCPUs (AMD EPYC).", "a search for forms with more bound waters by a learned potential (OrbMol-v2, with a cheap continuum), with single points by B3LYP-D4 in C-PCM water in PySCF (12 atoms): 52 s on 8 vCPUs (AMD EPYC).", "relaxation by B3LYP-D4 in C-PCM water, in PySCF (2 atoms): 17 s on 4 vCPUs (AMD EPYC)."]}